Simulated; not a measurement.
{"formula": "Co2In2O7", "space_group": "I4_1/amd", "property": "band gap", "method": {"name": "HSE06, without phonons or spin–orbit coupling", "program": "dft", "known_error": "In our tests on 44 magnetic insulators of 3d metals, HSE06 missed the measured gap, mostly an edge of absorption, by 0.7 eV on average, and was usually too wide."}, "notes": ["Whether the gap is direct is judged in the zone of the magnetic cell, which is twice as large as the crystal's primitive cell and folds its bands.", "HSE06 with spin–orbit coupling isn't set up here for magnets.", "Spin–orbit coupling, which is left out, may change this gap.", "The remaining notes are on the crystal's structure and ground state.", "r²SCAN+U can choose the wrong magnetic order, or give one to a crystal that really has none.", "With a U, an order of the d orbitals can distort a crystal far more than it really does."], "structure": {"origin_choice": 2, "cell": {"a": 6.836, "c": 9.549}, "sites": [["Co", "8c", 0, 0, 0], ["In", "8d", 0, 0, 0.5], ["O", "4b", 0, 0.25, 0.375], ["O", "8e", 0, 0.25, 0.0822], ["O", "16g", 0.2034, 0.4534, 0.875]], "relaxed_in": "r²SCAN+U (U = 2.3 eV on Co)", "starting_structure": "a calculated one from the Materials Project"}, "values": {"band_gap_eV": 1.88, "gap_type": "direct", "least_direct_gap_eV": 1.88, "band_gap_with_spin_orbit_eV": null, "sizes_of_the_largest_moments_within_atomic_spheres_μB": {"Co": 1.04}}, "ground_state": {"method": "r²SCAN+U", "program": "dft", "energy_above_hull_meV_per_atom": 73, "band_gap_eV": 0.93, "magnetic_order": "antiferromagnetic"}, "notes_on_the_results": {"notes": ["The remaining notes are on the crystal's structure and ground state.", "The crystal's relaxation began in space group Fd-3m with 22 atoms in the primitive cell, and didn't keep that symmetry."]}, "run_times": {"this_property": ["HSE06 single point with band energies (44 atoms, 3×3×3 k-mesh, bands at 5 k-points, spin-polarised): 1.8 min on 32 vCPUs (AMD EPYC)."]}}